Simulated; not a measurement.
{"formula": "In2AlAs3", "space_group": "I-4m2", "property": "Bader charges", "method": {"name": "r²SCAN+rVV10, with Bader's analysis of the density", "program": "our DFT code", "known_error": "In our tests on over 100 crystals, our DFT code's and VASP's mean charges of an element differed by 0.01 e in the median, and by about 0.3 e at most, in perchlorates, where our DFT code's match a calculation with all the electrons."}, "notes": ["Sites are numbered by element in the order of the structure's list, and are given only where an element's atoms differ by 0.05 e or more.", "A Bader charge is not an oxidation state: in a salt it's usually smaller, and in an alloy it also counts how the atoms share the space.", "Our own script averages the atoms' charges, and gives any maximum of the density on a bond between two like atoms of a non-metal or metalloid to those atoms."], "caution": "The crystal's structure or ground state is in some doubt; see the notes after the results.", "values": {"mean_charges_e": {"In": 0.84, "Al": 2.05, "As": -1.24}, "charges_of_unlike_sites_e": {"As1": -0.85, "As2": -1.44}, "mean_basin_volumes_Å3": {"In": 22.8, "Al": 7.9, "As": 34.5}}, "structure": {"cell": {"a": 4.196, "c": 17.837}, "sites": [["In", "4e", 0, 0, 0.3374], ["Al", "2a", 0, 0, 0], ["As", "2c", 0, 0.5, 0.25], ["As", "4f", 0, 0.5, 0.5742]], "relaxed_in": "r²SCAN+rVV10", "starting_structure": "a calculated one, made by putting other elements into a structure from the Materials Project or the Crystallography Open Database and relaxing it with the learned potential PET-OMat"}, "ground_state": {"method": "r²SCAN+rVV10", "program": "our DFT code", "energy_above_hull_meV_per_atom": 13, "magnetic_order": "none"}, "notes_on_the_results": {"notes": ["The remaining notes are on the crystal's structure and ground state.", "At its size, the gap in r²SCAN+rVV10 is typically 20 to 40% too narrow, by our tests, and can be under half the real one."]}, "run_times": {"this_property": ["Our DFT code, r²SCAN+rVV10 single point with Bader charges (6 atoms, 243 k-points): 13 s on 4 vCPUs (AMD EPYC)."]}}